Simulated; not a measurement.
{"formula": "Ag3BiS3", "space_group": "P2_1/c", "property": "point defect", "of": {"defect": "Bi vacancy"}, "method": {"name": "r²SCAN supercell at one k-point, searched from several starting structures in PBEsol, corrected for its size, and set against HSE06's band edges", "program": "VASP 6.6.1, with our DFT code for the band edges and the permittivity, and pydefect 0.10.1 for the correction"}, "notes": ["Only the nearest neighbours are listed, so longer bonds may be left out.", "The remaining notes are on the crystal's structure and ground state.", "r²SCAN puts Cu's and Ag's filled d levels too high, so such a compound's gap is typically 0.6 to 1.1 eV too narrow, and can close.", "With spin–orbit coupling a gap in r²SCAN is usually too narrow, so it needn't be nearer the real one than the gap without."], "caution": "Some of these results are doubtful; see the notes after them.", "values": {"host_band_gap_eV": 1.88, "stable_charges": [1, -1, -3], "further_charges_may_be_stable": true, "transition_levels": [{"charges": "+1/-1", "above_valence_band_eV": 0.77, "below_conduction_band_eV": 1.12}, {"charges": "-1/-3", "above_valence_band_eV": 1.36, "below_conduction_band_eV": 0.52}], "formation_energy_with_fermi_level_at_valence_band_top_eV": {"+1": 0.38, "-1": 1.91, "-3": 4.63}, "formation_energy_with_fermi_level_in_mid_gap_eV": 0.97, "growth_for_these_energies": {"favours_the_defect": "most", "chemical_potentials_from_elements_at_0_K_eV": {"Bi": -1.04}, "in_equilibrium_with": ["solid AgBiS₂ from our own calculations", "solid AgS₂ (structure by analogy)"]}, "opposite_growth": {"chemical_potentials_from_elements_at_0_K_eV": {"Bi": -0.53}, "in_equilibrium_with": ["elemental Ag", "solid Ag₂S from the Materials Project", "solid AgBiS₂ from our own calculations"], "adds_to_formation_energy_eV": 0.51}}, "structure": {"cell": {"a": 6.991, "b": 15.668, "c": 6.338, "beta": 115.56}, "sites": [["Ag", "4e", 0.0247, 0.2407, 0.3125], ["Ag", "4e", 0.0823, 0.5987, 0.5307], ["Ag", "4e", 0.4337, 0.1981, 0.2204], ["Bi", "4e", 0.3115, 0.0386, 0.6802], ["S", "4e", 0.031, 0.6342, 0.9365], ["S", "4e", 0.2858, 0.0585, 0.2614], ["S", "4e", 0.4354, 0.6615, 0.6044]], "relaxed_in": "r²SCAN", "starting_structure": "a guess, made by putting other elements into another crystal's structure, and relaxing or resizing it with learned potentials"}, "ground_state": {"method": "r²SCAN", "program": "our DFT code", "energy_above_hull_meV_per_atom": 5, "magnetic_order": "none"}, "notes_on_the_results": {"notes": ["Charges from +3 to −3 were calculated, in a supercell of 84 atoms whose images lie 11.3 Å apart. There, at one mean-value k-point, away from Γ, VASP relaxed 44 defect structures with PBEsol, and then, with r²SCAN, the best at each charge that the defect held. A relaxation stops, often at its first step in the second functional, once it is predicted to gain under 4 meV more in the first or 8 meV in the second, and that gain is counted. One that runs out of steps may have up to 50 meV left. The size correction (after Kumagai and Oba) uses a static permittivity taken as 15.2 to 18.8 by axis. In our DFT code's perturbation theory with r²SCAN a polar vibration is too near zero in frequency to fix the permittivity, and that vibration is taken as real and very soft.", "Aligned by the mean electrostatic potential, HSE06's valence-band top lies 0.47 eV below r²SCAN's, and its conduction-band bottom 0.08 eV above r²SCAN's, whose gap is 1.33 eV with the supercell's settings. These values leave out spin–orbit coupling, which narrows the ground state's gap by 0.16 eV. Unless it is said below, a deep level stays put while those edges move, so its depth changes by that edge's shift.", "The level (+1/−1) is where those two charges cross, but the charge 0 may be stable between them, since its hole might trap itself in so polar a crystal, and no distortion that would trap it was calculated. The charge of +1 may not be stable at all, since the state at a charge of 0 may lie lower. The level (−1/−3) takes more than one electron at once (negative U), and there the charge −2 lies 0.55 eV higher with its hole self-trapped (and its self-interaction taken out).", "At a charge of −3, its 4 nearest S (at first 2.57 to 3.08 Å away) move by up to 0.6 Å outwards. At a charge of −1, one S atom nearby moves 1.6 Å, and then has 1 S at 2.12 Å and 2 Ag at 2.44 Å, while one other S atom moves 0.9 Å away from the site. At a charge of +1, one S atom nearby moves 2.6 Å, into the empty site, and then has 2 S at 2.08 Å.", "These energies put the crystal 5 meV per atom above its competing phases of other formulas, which is within the functional's error, so it is taken as level with them, which narrows the chemical potentials' range or fixes them.", "At a charge of −1 at least one starting structure didn't settle, or rearranged the whole cell, and is left out. At a charge of −1 or above, the vacancy's holes can bond the anions around it in many ways. So further starting structures brought those anions together, or moved one towards the empty site. The most promising new structures, if any, were also relaxed in r²SCAN, and count where it finds them clearly lower. A still lower one isn't ruled out.", "These further numbers aren't settled. A state at a charge of 0 isn't counted, since this method can't put a further, loosely held hole on the same footing as the trapped first one. If it is counted, then by r²SCAN's own states, at +2, +1, 0, −1, −2 and −3, without the trapped one, the metastable (0/−1) lies 0.15 eV above the valence-band top. A carrier in a wide orbital is counted from its band edge there, and moves with it from r²SCAN to HSE06. The energy of so spread a hole depends on the cell. At its one k-point, the perfect crystal's highest filled level lies 0.16 eV below the valence-band top. The distortion that traps the hole costs 0.25 eV, so that its light would peak at 0.82 eV.", "With the Fermi level at the valence-band top, the formation energy is 3.82 eV at a charge of −2. By these runs that charge is never stable.", "With the Fermi level less than 0.34 eV below the conduction-band bottom its energy is below zero, so it would form until it had pushed the Fermi level back.", "The remaining notes are on the crystal's structure and ground state.", "The ground state's band edges weren't searched for again with spin–orbit coupling, so its gap with that may be too wide."], "on_the_method": {"known_error": "This sort of defect wasn't checked systematically, but donors' levels deeper than 0.1 eV were 0.4 eV from measured ones on average, and anion vacancies' 0.6 eV; formation energies were 0.5 eV off for Schottky and Frenkel pairs, nearly all in halides, and a like calculation of neutral oxygen vacancies was 0.8 eV off."}}, "run_times": {"this_property": ["Our DFT code, r²SCAN single point (28 atoms, 16 k-points): 30 s on 4 vCPUs (Intel Xeon).", "Our DFT code, HSE06 single point with band energies (28 atoms, 20 k-points, bands at 4 k-points): 6.0 min on 32 vCPUs (Intel Xeon).", "Our DFT code, r²SCAN single point with band energies (28 atoms, 30 k-points, bands at 4 k-points): 18 s on 16 vCPUs (AMD EPYC).", "Our DFT code, r²SCAN DFPT Γ-point phonons, permittivity and Born charges with their ground state (28 atoms, 24 k-points, further k-points of its own for the field's response): 16 min on 16 vCPUs (Intel Xeon).", "Our DFT code, r²SCAN DFPT Γ-point phonons with their ground state (28 atoms, 96 k-points): 11 min on 16 vCPUs (Intel Xeon).", "pydefect, finite-size charge corrections, 53 runs: 2 to 8 s each on 4 vCPUs, summing to 2.5 min.", "Its runs, timed or not, include those on the perfect crystal, and any on an element, but not those behind its hull of competing phases."]}}